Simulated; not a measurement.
{"series": "On MnCl₂(10-14), one Mn atom takes one SCH₃ after another", "what_changes": "their number", "about": "These values are gathered from the members' own records, and the series may have further members that aren't given here. A pair of members is compared in the methods that have both. The methods disagree on it if two put it in opposite orders, each by more than any stated margin, and it's otherwise too close to tell if one is within that margin. Signs are counted likewise. A percentage is null where the mean size is within the margin. Agreement between methods doesn't show that they're right.", "quantities": [{"quantity": "the energy to take up the last ligand from its acid, in eV", "methods_and_checks": ["A model of a step in thermal atomic layer etching. Materials and reagents are varied systematically, so this pair needn't be a known or workable etch. Each value is the energy of its equation's right side less the left, so a large positive one is a very unfavourable step. What isn't in square brackets is a gas. Each gas is the one written molecule, though some would condense or form dimers, as those of Al and Ga do strongly. Plane-wave PAW DFT, with no zero-point terms. Learned potentials proposed the structures, r²SCAN+rVV10 converged them, and any other method is a single point on those. RPBE has no dispersion term, so can put a state that dispersion binds, as it does a large adsorbed molecule, far too high. This sort missed our check against the temperatures at which chlorosilanes and TiCl₄ begin to etch fluoride powders, which tests only an order. Over 17 cases, the energy of an atom's whole removal from one flat face in r²SCAN+rVV10 put 28 of 38 like pairs (74%) in the measured order, where the mark was 75% and chance gives 50%. Those cases rest on seven slabs, and no other ligand or sort of surface was tested. With two or more ligands on the atom, one search alone can miss a far lower form. "], "members": [{"member": "1", "note": "[surface] + CH₃SH → [Mn with 1 SCH₃] + HCl.", "r²SCAN+rVV10": 0.36, "HSE06-D3(BJ)": 0.27, "rev-vdW-DF2": 0.28, "RPBE": 0.57, "ωB97M-V": 0.42}, {"member": "2", "note": "[Mn with 1 SCH₃] + CH₃SH → [Mn with 2 SCH₃] + HCl.", "r²SCAN+rVV10": 0.42, "HSE06-D3(BJ)": 0.37, "rev-vdW-DF2": 0.34, "RPBE": 0.53, "ωB97M-V": 0.46}], "agreement": {"margin": 0.03, "all methods but RPBE": {"on_each_member's_sign": {"agree": 2, "disagree": 0}, "on_each_pair's_order": {"agree": 1, "disagree": 0}}, "all methods": {"on_each_member's_sign": {"agree": 2, "disagree": 0}, "on_each_pair's_order": {"agree": 0, "disagree": 1}}, "HSE06-D3(BJ) against r²SCAN+rVV10": {"on_each_member's_sign": {"agree": 2, "disagree": 0}, "on_each_pair's_order": {"agree": 1, "disagree": 0}, "mean_difference": -0.07, "mean_absolute_difference_as_percent_of_the_mean_size": 17.9, "mean_absolute_difference_in_changes_between_members_as_percent_of_their_mean_size": 66.7}, "rev-vdW-DF2 against r²SCAN+rVV10": {"on_each_member's_sign": {"agree": 2, "disagree": 0}, "on_each_pair's_order": {"agree": 1, "disagree": 0}, "mean_difference": -0.08, "mean_absolute_difference_as_percent_of_the_mean_size": 20.5, "mean_absolute_difference_in_changes_between_members_as_percent_of_their_mean_size": 0.0}, "ωB97M-V against r²SCAN+rVV10": {"on_each_member's_sign": {"agree": 2, "disagree": 0}, "on_each_pair's_order": {"agree": 1, "disagree": 0}, "mean_difference": 0.05, "mean_absolute_difference_as_percent_of_the_mean_size": 12.8, "mean_absolute_difference_in_changes_between_members_as_percent_of_their_mean_size": 33.3}, "RPBE against r²SCAN+rVV10": {"on_each_member's_sign": {"agree": 2, "disagree": 0}, "on_each_pair's_order": {"agree": 0, "disagree": 1}, "mean_difference": 0.16, "mean_absolute_difference_as_percent_of_the_mean_size": 41.0, "mean_absolute_difference_in_changes_between_members_as_percent_of_their_mean_size": 166.7}}}, {"quantity": "the energy for the atom to leave with its ligands, in eV", "methods_and_checks": ["A model of a step in thermal atomic layer etching. Materials and reagents are varied systematically, so this pair needn't be a known or workable etch. Each value is the energy of its equation's right side less the left, so a large positive one is a very unfavourable step. What isn't in square brackets is a gas. Each gas is the one written molecule, though some would condense or form dimers, as those of Al and Ga do strongly. Plane-wave PAW DFT, with no zero-point terms. Learned potentials proposed the structures, r²SCAN+rVV10 converged them, and any other method is a single point on those. RPBE has no dispersion term, so can put a state that dispersion binds, as it does a large adsorbed molecule, far too high. This sort missed our check against the temperatures at which chlorosilanes and TiCl₄ begin to etch fluoride powders, which tests only an order. Over 17 cases, the energy of an atom's whole removal from one flat face in r²SCAN+rVV10 put 28 of 38 like pairs (74%) in the measured order, where the mark was 75% and chance gives 50%. Those cases rest on seven slabs, and no other ligand or sort of surface was tested. With two or more ligands on the atom, one search alone can miss a far lower form. "], "members": [{"member": "1", "note": "[Mn with 1 SCH₃] → [vacancy] + MnCl(SCH₃).", "r²SCAN+rVV10": 3.17, "HSE06-D3(BJ)": 3.45, "rev-vdW-DF2": 2.68, "RPBE": 1.17, "ωB97M-V": 3.45}, {"member": "2", "note": "[Mn with 2 SCH₃] → [vacancy] + Mn(SCH₃)₂.", "r²SCAN+rVV10": 3.51, "HSE06-D3(BJ)": 3.83, "rev-vdW-DF2": 3.03, "RPBE": 1.33, "ωB97M-V": 3.79}], "agreement": {"margin": 0.03, "all methods but RPBE": {"on_each_member's_sign": {"agree": 2, "disagree": 0}, "on_each_pair's_order": {"agree": 1, "disagree": 0}}, "all methods": {"on_each_member's_sign": {"agree": 2, "disagree": 0}, "on_each_pair's_order": {"agree": 1, "disagree": 0}}, "HSE06-D3(BJ) against r²SCAN+rVV10": {"on_each_member's_sign": {"agree": 2, "disagree": 0}, "on_each_pair's_order": {"agree": 1, "disagree": 0}, "mean_difference": 0.3, "mean_absolute_difference_as_percent_of_the_mean_size": 9.0, "mean_absolute_difference_in_changes_between_members_as_percent_of_their_mean_size": 11.8}, "rev-vdW-DF2 against r²SCAN+rVV10": {"on_each_member's_sign": {"agree": 2, "disagree": 0}, "on_each_pair's_order": {"agree": 1, "disagree": 0}, "mean_difference": -0.485, "mean_absolute_difference_as_percent_of_the_mean_size": 14.5, "mean_absolute_difference_in_changes_between_members_as_percent_of_their_mean_size": 2.9}, "ωB97M-V against r²SCAN+rVV10": {"on_each_member's_sign": {"agree": 2, "disagree": 0}, "on_each_pair's_order": {"agree": 1, "disagree": 0}, "mean_difference": 0.28, "mean_absolute_difference_as_percent_of_the_mean_size": 8.4, "mean_absolute_difference_in_changes_between_members_as_percent_of_their_mean_size": 0.0}, "RPBE against r²SCAN+rVV10": {"on_each_member's_sign": {"agree": 2, "disagree": 0}, "on_each_pair's_order": {"agree": 1, "disagree": 0}, "mean_difference": -2.09, "mean_absolute_difference_as_percent_of_the_mean_size": 62.6, "mean_absolute_difference_in_changes_between_members_as_percent_of_their_mean_size": 52.9}}}, {"quantity": "the energy of the whole removal from this site, in eV", "methods_and_checks": ["A model of a step in thermal atomic layer etching. Materials and reagents are varied systematically, so this pair needn't be a known or workable etch. Each value is the energy of its equation's right side less the left, so a large positive one is a very unfavourable step. What isn't in square brackets is a gas. Each gas is the one written molecule, though some would condense or form dimers, as those of Al and Ga do strongly. Plane-wave PAW DFT, with no zero-point terms. Learned potentials proposed the structures, r²SCAN+rVV10 converged them, and any other method is a single point on those. RPBE has no dispersion term, so can put a state that dispersion binds, as it does a large adsorbed molecule, far too high. This sort missed our check against the temperatures at which chlorosilanes and TiCl₄ begin to etch fluoride powders, which tests only an order. Over 17 cases, the energy of an atom's whole removal from one flat face in r²SCAN+rVV10 put 28 of 38 like pairs (74%) in the measured order, where the mark was 75% and chance gives 50%. Those cases rest on seven slabs, and no other ligand or sort of surface was tested. With two or more ligands on the atom, one search alone can miss a far lower form. "], "members": [{"member": "1", "note": "[surface] + CH₃SH → [vacancy] + MnCl(SCH₃) + HCl.", "r²SCAN+rVV10": 3.54, "HSE06-D3(BJ)": 3.73, "rev-vdW-DF2": 2.96, "RPBE": 1.73, "ωB97M-V": 3.86}, {"member": "2", "note": "[surface] + 2 CH₃SH → [vacancy] + Mn(SCH₃)₂ + 2 HCl.", "r²SCAN+rVV10": 4.29, "HSE06-D3(BJ)": 4.48, "rev-vdW-DF2": 3.64, "RPBE": 2.42, "ωB97M-V": 4.67}], "agreement": {"margin": 0.03, "all methods but RPBE": {"on_each_member's_sign": {"agree": 2, "disagree": 0}, "on_each_pair's_order": {"agree": 1, "disagree": 0}}, "all methods": {"on_each_member's_sign": {"agree": 2, "disagree": 0}, "on_each_pair's_order": {"agree": 1, "disagree": 0}}, "HSE06-D3(BJ) against r²SCAN+rVV10": {"on_each_member's_sign": {"agree": 2, "disagree": 0}, "on_each_pair's_order": {"agree": 1, "disagree": 0}, "mean_difference": 0.19, "mean_absolute_difference_as_percent_of_the_mean_size": 4.9, "mean_absolute_difference_in_changes_between_members_as_percent_of_their_mean_size": 0.0}, "rev-vdW-DF2 against r²SCAN+rVV10": {"on_each_member's_sign": {"agree": 2, "disagree": 0}, "on_each_pair's_order": {"agree": 1, "disagree": 0}, "mean_difference": -0.615, "mean_absolute_difference_as_percent_of_the_mean_size": 15.7, "mean_absolute_difference_in_changes_between_members_as_percent_of_their_mean_size": 9.3}, "ωB97M-V against r²SCAN+rVV10": {"on_each_member's_sign": {"agree": 2, "disagree": 0}, "on_each_pair's_order": {"agree": 1, "disagree": 0}, "mean_difference": 0.35, "mean_absolute_difference_as_percent_of_the_mean_size": 8.9, "mean_absolute_difference_in_changes_between_members_as_percent_of_their_mean_size": 8.0}, "RPBE against r²SCAN+rVV10": {"on_each_member's_sign": {"agree": 2, "disagree": 0}, "on_each_pair's_order": {"agree": 1, "disagree": 0}, "mean_difference": -1.84, "mean_absolute_difference_as_percent_of_the_mean_size": 47.0, "mean_absolute_difference_in_changes_between_members_as_percent_of_their_mean_size": 8.0}}}, {"quantity": "the energy of the whole removal from the bulk crystal, in eV", "methods_and_checks": ["A model of a step in thermal atomic layer etching. Materials and reagents are varied systematically, so this pair needn't be a known or workable etch. Each value is the energy of its equation's right side less the left, so a large positive one is a very unfavourable step. What isn't in square brackets is a gas. Each gas is the one written molecule, though some would condense or form dimers, as those of Al and Ga do strongly. Plane-wave PAW DFT, with no zero-point terms. Learned potentials proposed the structures, r²SCAN+rVV10 converged them, and any other method is a single point on those. RPBE has no dispersion term, so can put a state that dispersion binds, as it does a large adsorbed molecule, far too high. This sort missed our check against the temperatures at which chlorosilanes and TiCl₄ begin to etch fluoride powders, which tests only an order. Over 17 cases, the energy of an atom's whole removal from one flat face in r²SCAN+rVV10 put 28 of 38 like pairs (74%) in the measured order, where the mark was 75% and chance gives 50%. Those cases rest on seven slabs, and no other ligand or sort of surface was tested. With two or more ligands on the atom, one search alone can miss a far lower form. "], "members": [{"member": "1", "note": "[Mn's share of the crystal] + CH₃SH → MnCl(SCH₃) + HCl.", "r²SCAN+rVV10": 3.02, "HSE06-D3(BJ)": 3.13, "rev-vdW-DF2": 2.55, "RPBE": 1.53, "ωB97M-V": 3.24}, {"member": "2", "note": "[Mn's share of the crystal] + 2 CH₃SH → Mn(SCH₃)₂ + 2 HCl.", "r²SCAN+rVV10": 3.77, "HSE06-D3(BJ)": 3.88, "rev-vdW-DF2": 3.23, "RPBE": 2.22, "ωB97M-V": 4.05}], "agreement": {"margin": 0.03, "all methods but RPBE": {"on_each_member's_sign": {"agree": 2, "disagree": 0}, "on_each_pair's_order": {"agree": 1, "disagree": 0}}, "all methods": {"on_each_member's_sign": {"agree": 2, "disagree": 0}, "on_each_pair's_order": {"agree": 1, "disagree": 0}}, "HSE06-D3(BJ) against r²SCAN+rVV10": {"on_each_member's_sign": {"agree": 2, "disagree": 0}, "on_each_pair's_order": {"agree": 1, "disagree": 0}, "mean_difference": 0.11, "mean_absolute_difference_as_percent_of_the_mean_size": 3.2, "mean_absolute_difference_in_changes_between_members_as_percent_of_their_mean_size": 0.0}, "rev-vdW-DF2 against r²SCAN+rVV10": {"on_each_member's_sign": {"agree": 2, "disagree": 0}, "on_each_pair's_order": {"agree": 1, "disagree": 0}, "mean_difference": -0.505, "mean_absolute_difference_as_percent_of_the_mean_size": 14.9, "mean_absolute_difference_in_changes_between_members_as_percent_of_their_mean_size": 9.3}, "ωB97M-V against r²SCAN+rVV10": {"on_each_member's_sign": {"agree": 2, "disagree": 0}, "on_each_pair's_order": {"agree": 1, "disagree": 0}, "mean_difference": 0.25, "mean_absolute_difference_as_percent_of_the_mean_size": 7.4, "mean_absolute_difference_in_changes_between_members_as_percent_of_their_mean_size": 8.0}, "RPBE against r²SCAN+rVV10": {"on_each_member's_sign": {"agree": 2, "disagree": 0}, "on_each_pair's_order": {"agree": 1, "disagree": 0}, "mean_difference": -1.52, "mean_absolute_difference_as_percent_of_the_mean_size": 44.8, "mean_absolute_difference_in_changes_between_members_as_percent_of_their_mean_size": 8.0}}}]}